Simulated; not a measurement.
{"formula": "ScMgPd2", "space_group": "P4/mmm", "property": "plasma frequency and Fermi velocity", "method": {"name": "r²SCAN", "program": "The DFT code and BoltzTraP2 26.3.1", "known_error": "In our tests on 28 metals, its plasma frequencies missed the measured ones by 13% in the median and were mostly too high, most of all in the magnets Fe and FeSn, at 1.7 and 2.6 times the measured."}, "notes": ["BoltzTraP2 interpolated the bands from 664 irreducible k-points. The sums over the Fermi surface are at 300 K, without spin–orbit coupling. The plasma frequency is Drude's, unscreened. All electrons are taken to have one mean free path λ, which isn't calculated. Correlations that make electrons heavier are left out."], "values": {"plasma_frequency_eV": 6.27, "rms_fermi_velocity_1e5_m_per_s": 7.73, "resistivity_times_mean_free_path_1e-16_ohm_m2": 10.0, "lowest_plasma_frequency_eV": 6.06, "highest_plasma_frequency_eV": 6.65, "resistivity_times_mean_free_path_along_best_axis_1e-16_ohm_m2": 8.49, "resistivity_times_mean_free_path_along_worst_axis_1e-16_ohm_m2": 11.1}, "structure": {"cell": {"a": 3.263, "c": 6.339}, "sites": [["Sc", "1a", 0, 0, 0], ["Mg", "1b", 0, 0, 0.5], ["Pd", "2h", 0.5, 0.5, 0.2529]], "relaxed_in": "r²SCAN", "starting_structure": "a calculated one from the Alexandria database"}, "ground_state": {"method": "r²SCAN", "program": "dft", "energy_above_hull_meV_per_atom": 0, "magnetic_order": "none"}, "notes_on_the_results": {"notes": ["The plasma frequency is 6.06 eV in the ab plane and 6.65 along c, with a root mean square of 6.27. On their own k-mesh, these sums have 0.42 states per eV and atom at the Fermi level.", "The resistivity times λ is 11.1 × 10⁻¹⁶ Ω m² in the ab plane and 8.49 along c, with a harmonic mean of 10.0."]}, "run_times": {"this_property": ["r²SCAN single point with band energies, 5 runs (4 atoms, 648 k-points): from 8 s (bands at 108 k-points) to 14 s (bands at 664 k-points) on 4 vCPUs (AMD EPYC), summing to 56 s.", "BoltzTraP2, band interpolation and Boltzmann transport, 3 runs (4 atoms, 4 bands): from 10 s (108 irreducible k-points) to 12 s (664 irreducible k-points) on 4 vCPUs (AMD EPYC), summing to 32 s.", "Together these used 5.9 vCPU-minutes."]}}